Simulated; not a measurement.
{"formula": "Hg2TeS", "space_group": "I-42d", "property": "band gap", "method": {"name": "HSE06, without phonons or spin–orbit coupling, but for the values that name the coupling", "program": "dft", "known_error": "In our tests HSE06 closed several narrow gaps, of up to 0.3 eV, and an optical one of 0.75 eV. A zero can also be false where the real crystal has a lower symmetry."}, "notes": ["The calculation keeps the crystal's symmetry, so it could miss a gap that needs orbitals or charges to order, or atoms to pair."], "caution": "The crystal's structure or ground state is in some doubt; see the notes after the results.", "structure": {"cell": {"a": 6.211, "c": 12.378}, "sites": [["Hg", "8d", 0.2844, 0.25, 0.125], ["Te", "4a", 0, 0, 0], ["S", "4b", 0, 0, 0.5]], "relaxed_in": "r²SCAN+rVV10", "starting_structure": "a calculated one from the Alexandria database"}, "values": {"band_gap_eV": 0.0, "band_gap_with_spin_orbit_eV": 0.0}, "ground_state": {"method": "r²SCAN+rVV10", "program": "dft", "energy_above_hull_meV_per_atom": 35, "band_gap_eV": 0.0, "band_gap_with_spin_orbit_eV": 0.0, "magnetic_order": "none"}, "notes_on_the_results": {"notes": ["The bands touch, cross or nearly do, so any gap is under 0.05 eV.", "The band edges aren't followed once the gap has closed, so how far the bands overlap or have crossed is unknown.", "When HSE06 is made self-consistent with spin–orbit coupling, any gap is still under 0.05 eV.", "The remaining notes are on the crystal's structure and ground state.", "Learned potentials relaxed some other structures of this formula and put them higher, and DFT didn't calculate them, so one may still be lower.", "The ground state's bands, in r²SCAN+rVV10, touch or overlap only slightly, and that functional can close a real gap."]}, "run_times": {"this_property": ["HSE06 single point with band energies (8 atoms, 75 k-points, bands at 2 k-points): 30 s on 16 vCPUs (AMD EPYC).", "HSE06+SOC single point with band energies (8 atoms, 75 k-points, bands at 1 k-point): 1.9 min on 32 vCPUs (AMD EPYC).", "Together these used 68 vCPU-minutes."]}}